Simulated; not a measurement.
{"film": "amorphous InGaZnO₄ of low density (5.53 g/cm³)", "defect": "one H in an oxygen vacancy", "method": "Plane-wave PAW DFT in VASP 6.6.1, with the potentials In_d, Ga_d_GW, Zn, O and H, at 450 eV, in a periodic amorphous cell of about 72 metal atoms, made self-consistent at the one k-point (¼, ¼, ¼). Each run begins with a rough one in PBEsol, which in a charged cell gives a BRMIX warning, as it starts from neutral atoms. Every run is a single point at a structure that r²SCAN relaxed in our DFT code, in a cell that a learned potential had quenched. A defect's structure is a minimum from a search about one site. It needn't be the lowest there, nor its charge the stable one. The cell has one defect for about 100 O, and a uniform background cancels any charge. Its O are matched to the perfect film's by the least movement, which also names any vacant site, and a distance from the defect is from the nearest of that site and its H. r²SCAN and LAK are meta-GGAs, and HSE06 is a screened hybrid. A quadrupole coupling, as NMR sees it, is C_Q = eQV_zz/h, where V_zz is the largest principal value in size of the electric field gradient at the nucleus, with the atoms at rest and no spin. η is that tensor's asymmetry, from 0 to 1, and near 1 the sign of C_Q means little. Q is 2.85783 for ²H, −25.58 for ¹⁷O, 772 for ¹¹⁵In, 107 for ⁷¹Ga and 122 for ⁶⁷Zn, in mb (Pyykkö, Mol. Phys. 116, 1328, 2018), the last good to 8%. The cores are frozen, so their polarisation is left out. The atoms described are any H, any hydroxyl's O, the nearest metal to any H on metal and, where electrons are trapped, the nearby metal or pair of metals whose spheres gain most s electrons in r²SCAN. Beside an H, those must also match the metals that hold the electrons in our DFT code. If that leaves no O or no metal, the most changed one is added, which is that within 4 Å whose 1s level the defect moves most, up or down. In, Ga and Zn count as bonded to O within 2.65, 2.35 and 2.5 Å, and to H within 2.45, 2.2 and 2.25, and H to O within 1.3.", "film's_making": "The film is modelled by 8 cubic, periodic and stoichiometric cells of 168 atoms, with no surface and no hydrogen of their own. A learned potential cooled each from a melt, at 10 K/ps from 1,900 to 700 K, in a swollen box that it then released, which left it less dense, with wider voids. r²SCAN relaxed the cells to zero pressure, though a cube keeps a shear stress of about 1 GPa, and aged them: it put a vacancy (neutral, and +2) or a proton at each O, or a hydride beside each metal atom, relaxed, undid that and relaxed again, and kept any form that was over 0.04 eV lower with no O–O or metal–metal bond. A wider search can still find lower ones. A sputtered or ALD film isn't made so, and its structure may differ.", "known_errors": "Against PySCF's r²SCAN with all electrons in 11 small molecules, the gradients at In, Ga and Zn were on average 10 to 12% too small with the usual potentials, and 2 to 4% with semicore ones, which free the next s and p shells. With either they were about 4% too small at O, and 3% too large at H. In four cells of amorphous InGaZnO₄, semicore potentials raised In's by 10%, Ga's by 9% and Zn's by 4%. No value here is corrected for that. In five defects' cells with the usual potentials, a cutoff of 600 eV or four k-points moved an element's in r²SCAN by under 1% on average. No larger cell was tried, and no second code has repeated a film.", "lab_check": "Against seven measured couplings of Zn, Ga and O in crystalline oxides and hydroxides, r²SCAN's median miss was 20%, which misses our bar of 15%, LAK's 20% and HSE06's 18%. r²SCAN's were 20 to 26% too small at three Ga, 43% at the one Zn, and up to 17% too large at three O. With semicore potentials, which we tried afterwards, its median miss was 18%. We found none at In or H, or in a film.", "series": "Quadrupole couplings: single H atoms in oxygen vacancies in amorphous InGaZnO₄ of low density (5.53 g/cm³)", "cell": {"name": "cell 6, site 156", "atoms_with_no_defect": "In24 Ga24 Zn24 O96", "side_Å": 13.27, "film's_density_g/cm³": 5.53}, "charge": "+1", "hydrogen_is": "H on metal", "metals_about_the_vacant_site_in_the_perfect_film": "In3Zn", "atoms_within_4_Å_of_the_defect_or_described_below,_by_their_numbers_in_this_cell,_xyz_in_Å": "the vacant site: -1.01 0.60 0.64; H 167: 0.00 0.00 0.00; Zn 61: 1.28 -1.21 0.00; In 23: -0.12 1.75 -0.46; O 131: -2.18 1.83 -0.05; In 22: -1.58 -1.13 2.28; O 94: 0.61 -1.74 1.80; O 101: 0.59 2.55 1.41; O 73: 0.96 -1.58 -1.93; O 113: 1.99 1.57 -0.98; O 133: -1.66 -2.12 0.48; In 5: -3.54 1.59 1.45; In 19: -0.54 2.08 3.08; O 117: -0.66 0.12 3.62; O 107: -3.49 -0.31 2.16; Zn 56: 2.54 1.87 0.98; Zn 53: 2.21 0.21 -2.45; O 142: -2.44 2.93 2.62; O 137: 2.67 0.34 2.07; O 95: -1.69 -0.34 -3.08; Zn 58: -2.64 2.83 -1.59; O 89: 3.30 -1.37 -0.08; O 85: -0.70 2.85 -2.21; Zn 67: -0.19 -3.51 1.00; Ga 47: -3.07 -2.15 -0.68; Ga 33: 1.97 -1.18 2.89; O 162: -4.10 -0.75 -1.30; In 3: -0.74 -2.20 -3.16", "about_this_form": ["A wider search in r²SCAN has since found a lower form at this site and charge."], "nuclei": [{"nucleus": "²H of atom 167", "is": "an H on metal", "neighbours_(and_how_many_O_each_metal_has)": "Zn at 1.76 Å (3 O), In at 1.82 Å (4 O); nearest O at 2.58 and 2.67 Å", "C_Q_MHz": {"r²SCAN": 0.065, "LAK": 0.068, "HSE06": 0.067}, "η": {"r²SCAN": 0.26, "LAK": 0.26, "HSE06": 0.26}}, {"nucleus": "¹⁷O of atom 89", "is": "the most changed O within 4 Å", "neighbours_(and_how_many_O_each_metal_has)": "Ga at 1.85 Å (4 O), Zn at 2.03 Å (3 O), In at 2.07 Å (5 O)", "from_the_defect_Å": 3.57, "in_the_perfect_film": "Ga at 1.80 Å (4 O), In at 2.00 Å (5 O)", "moved_from_there_Å": 0.2, "in_the_perfect_film_in_r²SCAN": {"C_Q_MHz": 4.85, "η": 0.25}, "C_Q_MHz": {"r²SCAN": 5.68, "LAK": 5.25, "HSE06": 5.92}, "η": {"r²SCAN": 0.39, "LAK": 0.44, "HSE06": 0.35}}, {"nucleus": "⁶⁷Zn of atom 61", "is": "the nearest metal to an H on metal", "neighbours": "O at 1.99, 1.99 and 2.03 Å; H at 1.76 Å; nearest metal Ga at 2.89 Å", "from_the_defect_Å": 1.76, "in_the_perfect_film": "O at 1.94, 1.98, 2.05 and 2.07 Å; nearest metal Zn at 2.83 Å", "moved_from_there_Å": 1.26, "in_the_perfect_film_in_r²SCAN": {"C_Q_MHz": -21.9, "η": 0.64}, "C_Q_MHz": {"r²SCAN": 26.5, "LAK": 27.3, "HSE06": 27.1}, "η": {"r²SCAN": 0.51, "LAK": 0.49, "HSE06": 0.53}}], "other_atoms_within_4_Å": {"columns": "the atom (and its neighbours), its distance from the defect in Å, C_Q in MHz in the perfect film in r²SCAN, the same here in r²SCAN, LAK and HSE06, and η here in r²SCAN", "rows": ["In 23 (4 O and 1 H, was 6 O) 1.82 214 205 204 218 0.55", "O 131 (In2Zn) 1.83 2.01 4.88 4.43 5.13 0.65", "In 22 (5 O, was 6 O) 2.45 206 268 264 284 0.98", "O 94 (InGaZn2) 2.58 -3.70 4.04 3.82 4.15 0.55", "O 101 (In3Zn) 2.65 -2.94 -3.09 -2.88 -3.24 0.97", "O 73 (InGaZn2) 2.67 2.70 3.52 3.32 3.69 0.57", "O 113 (In2Zn2) 2.71 1.47 -1.43 -1.35 -1.37 0.65", "O 133 (InGaZn, was InGaZn2) 2.74 -3.68 4.33 4.10 4.46 0.92", "In 5 (4 O, was 5 O) 2.83 -310 -190 -185 -199 0.98", "In 19 (4 O) 2.90 -127 187 186 199 0.24", "O 117 (In2Zn) 3.04 5.38 5.85 5.32 6.09 0.40", "O 107 (In2Zn) 3.04 4.80 5.30 4.74 5.59 0.24", "Zn 56 (4 O) 3.31 -23.7 -25.3 -25.6 -26.4 0.73", "Zn 53 (5 O) 3.31 -17.7 20.2 20.7 20.8 0.76", "O 142 (In2Ga) 3.38 4.78 5.69 5.34 5.84 0.23", "O 137 (Ga2Zn) 3.40 4.76 4.79 4.52 4.95 0.81", "O 95 (In2Ga) 3.53 4.91 4.88 4.37 5.19 0.22", "Zn 58 (4 O) 3.55 31.0 -21.5 -21.7 -22.6 0.79", "O 85 (In3Zn) 3.64 2.01 2.43 2.34 2.59 0.25", "Zn 67 (5 O) 3.65 -10.5 -4.7 -4.7 -5.0 0.15", "Ga 47 (4 O) 3.67 -13.5 -14.2 -14.3 -14.9 0.74", "Ga 33 (4 O) 3.69 21.9 23.4 23.7 24.3 0.70", "O 162 (InGa2) 3.89 5.63 6.17 5.72 6.43 0.26", "In 3 (5 O) 3.92 177 181 179 193 0.47"]}, "run_times": ["r²SCAN ground state, with core levels and field gradients, in VASP, 2 runs (168 atoms): 847 to 865 s each on 16 vCPUs (AMD EPYC, Intel Xeon).", "LAK ground state, with core levels and field gradients, in VASP (168 atoms): 951 s on 16 vCPUs (AMD EPYC).", "HSE06 ground state, with core levels and field gradients, in VASP (168 atoms): 2,685 s on 16 vCPUs (Intel Xeon)."]}